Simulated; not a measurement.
{"material": "amorphous SiO₂/largely crystalline HfO₂ with an oxide layer of 75% Ac and 25% Ce", "family": "dipole layers between amorphous silica and largely crystalline hafnia", "design": {"dopant": "Ac", "codopant": "Ce", "share": 25}, "added_cations_1e14_per_cm2": {"Ac": 5.44, "Ce": 1.81}, "method": "Learned potentials made this structure. NEP89 quenched the two films, and PET-MAD relaxed them, and then, with every mass set to 25 u, melted the middle of the stack at 5000 K, held it at 3200 K for 4.5 ps, cooled it to 1400 K in 9 ps and then to 100 K, and relaxed it. r²SCAN at 500 eV (PAW, Γ point, dipole correction) then relaxed it for up to 12 steps, towards 0.12 eV/Å. Atoms tagged 0 stayed where the potentials put them, and those tagged 2 moved as one body. The undoped stacks' and crystalline oxides' values were calculated beforehand in the DFT code, with the same PAW files. A threshold shift is the vacuum step of a blank, which is the same stack with a layer of HfO₂, less this stack's.", "check_against_measurements": "This method missed its check: for six elements, differences between mean shifts were 0.32 V off, where 0.25 was allowed and predicting no change gives 0.44. That supports a large change's direction, and not its size. The other quantities are unchecked. No measured shift was compared for Ac. No measured shift was compared for Ce.", "limits": "There is no silicon channel, gate metal or fixed charge, and the layer was put at the interface by hand. The potentials have no explicit long-range electrostatics. PET-MAD's energies favour large dipoles more than r²SCAN's do, so it probably exaggerates differences between layers. The slab's free faces can set its gap. The melt's height is fixed by an assumed volume for each oxide, which the added thickness mostly repeats.", "note": "This is one small glass. Its step scatters from glass to glass by 0.6 to 1.2 V, depending on the layer, so only the mean of many is a prediction. A state's shares are as the DFT code divides it among the atoms, and another division would give other shares.", "zero_of_the_shifts": "The blank only adds HfO₂ to HfO₂, which should shift nothing, yet its vacuum step lies 0.26 ± 0.05 V from that of the stack with no layer, for an unknown cause. So the zero of these shifts is unsure by about that much, and those from the blank were mostly more negative than the measured ones.", "threshold_shift_of_all_cells_V": {"mean": -0.518, "standard_error": 0.067, "cells": 126, "mean_from_the_stack_with_no_layer": -0.249}, "r2SCAN": {"vacuum_step_hafnia_less_silica_eV": -0.719, "slab_gap_eV": 2.009, "highest_filled_state_shares": {"O": 0.94, "Si": 0.0, "Hf": 0.04, "Ac": 0.01, "Ce": 0.0}, "lowest_empty_state_shares": {"O": 0.04, "Si": 0.0, "Hf": 0.0, "Ac": 0.0, "Ce": 0.95}, "threshold_shift_V": -0.015, "largest_force_left_eV_per_angstrom": 0.042, "dopants": {"Ac": {"effective_coordination_number": 5.76, "oxygen_bond_angstrom": 2.531, "share_of_its_oxygens_on_Si": 0.29, "share_of_its_oxygens_on_Hf": 0.62}, "Ce": {"effective_coordination_number": 4.4, "oxygen_bond_angstrom": 2.179, "share_of_its_oxygens_on_Si": 0.0, "share_of_its_oxygens_on_Hf": 0.75}}, "Si_O_Si_bridges": 43, "oxygens_on_one_Si": 10, "O_O_bonds": 0}, "structure_from_the_learned_potentials": {"cell_angstrom": [10.5, 10.5, 30.0], "elements": "O O Si O O O O O O O Si O O O Si Si O O Si Si O O Si Si O O Si O Si Si O Si Si Si Si Si O Si Si O Si O Si O O O O O Si O O O O O O Si O O O O O O O Si O O Si O O O O O O Hf Hf Hf O O O Hf O O O O O Hf O O O Hf Hf Hf O O O Hf O O O O O Hf O O O O O O O Hf O O O O Hf O Hf O O Hf Hf O O O Hf O O O O O Hf O Hf Hf Hf Hf O Hf O O O Hf O Hf O Ac Ac O O O O Ac O O Ac Ac O Ac O O O Ce Ce O O", "tags": "101000101101001011110110100000111000111111111010111100001000001000010111221122212111221111121222212112122121221211111212211122222221111211122221111111111111111111111", "positions_angstrom": [[8.584, 8.917, 10.094], [10.096, 2.97, 6.159], [1.251, 9.764, 11.363], [10.276, 7.886, 8.282], [8.275, 9.634, 7.639], [0.673, 5.413, 7.401], [8.289, 4.891, 10.511], [6.567, 9.819, 5.494], [1.146, 6.291, 9.844], [6.317, 1.606, 11.991], [7.968, 6.648, 6.508], [7.604, 4.425, 16.055], [10.433, 0.871, 7.704], [6.603, 4.826, 8.5], [6.463, 7.181, 12.146], [10.237, 1.318, 6.149], [4.122, 0.693, 13.202], [7.519, 9.403, 15.406], [8.886, 8.549, 15.812], [1.522, 5.063, 10.835], [8.426, 7.992, 5.652], [3.831, 2.153, 11.193], [7.967, 1.729, 12.103], [3.906, 7.888, 8.058], [6.456, 6.013, 13.27], [9.047, 0.356, 5.525], [1.273, 0.52, 8.535], [5.052, 3.951, 6.679], [8.095, 9.594, 6.026], [8.754, 8.41, 8.591], [5.717, 4.252, 10.98], [4.105, 8.753, 11.105], [3.164, 2.661, 9.784], [2.573, 0.771, 5.995], [4.541, 2.48, 7.129], [5.128, 10.182, 6.159], [2.562, 8.818, 11.67], [4.846, 1.016, 11.788], [8.798, 9.177, 11.67], [7.78, 8.144, 12.408], [6.706, 5.129, 10.111], [2.002, 10.286, 14.419], [2.501, 0.963, 13.443], [2.71, 4.171, 10.117], [0.199, 4.102, 10.991], [2.347, 10.496, 7.43], [4.81, 10.201, 10.89], [4.578, 6.407, 7.909], [9.345, 3.724, 10.167], [1.596, 0.68, 12.084], [6.527, 6.688, 10.598], [8.706, 2.357, 10.789], [7.896, 7.128, 8.077], [5.435, 1.147, 6.841], [3.135, 2.264, 6.333], [9.962, 4.317, 7.121], [8.459, 0.176, 12.148], [4.354, 2.448, 8.736], [2.32, 7.533, 7.819], [6.473, 6.124, 6.151], [8.878, 5.3, 6.398], [1.109, 0.936, 5.314], [4.072, 8.223, 9.611], [0.96, 6.769, 8.295], [9.624, 3.639, 8.568], [4.681, 8.892, 7.044], [5.628, 5.337, 7.302], [1.866, 1.845, 9.28], [3.78, 10.468, 5.235], [10.426, 8.996, 11.961], [5.416, 3.146, 14.915], [1.045, 9.979, 9.765], [5.794, 5.696, 22.754], [7.048, 2.194, 24.336], [8.48, 7.422, 19.155], [3.412, 3.738, 19.321], [8.517, 5.698, 22.941], [5.794, 2.194, 22.753], [5.756, 0.445, 24.71], [1.9, 3.515, 15.651], [5.755, 7.45, 24.71], [10.218, 0.456, 20.989], [4.867, 2.226, 19.01], [9.851, 3.931, 21.13], [0.502, 3.946, 24.702], [9.633, 7.446, 23.228], [9.852, 5.914, 18.927], [4.696, 7.504, 21.018], [7.032, 3.89, 20.258], [3.639, 0.485, 19.208], [6.042, 2.234, 20.691], [7.051, 9.192, 24.336], [4.729, 0.402, 21.076], [3.269, 2.197, 22.95], [5.797, 9.191, 22.752], [9.631, 3.946, 23.228], [0.502, 0.445, 24.703], [7.292, 0.7, 20.412], [8.518, 9.195, 22.942], [4.57, 3.943, 21.094], [4.879, 9.314, 18.869], [4.381, 7.449, 23.24], [9.746, 7.437, 21.127], [8.198, 7.444, 24.758], [2.943, 3.946, 24.762], [1.671, 7.208, 20.259], [5.755, 3.948, 24.711], [2.403, 1.938, 19.887], [8.196, 3.946, 24.754], [1.793, 9.195, 24.335], [4.414, 5.518, 18.974], [0.501, 7.446, 24.703], [2.351, 9.69, 20.024], [9.98, 8.982, 19.05], [5.881, 5.748, 20.461], [1.761, 8.188, 16.352], [0.588, 2.362, 20.624], [0.544, 5.69, 22.746], [3.021, 3.856, 17.32], [1.795, 5.694, 24.334], [7.05, 5.696, 24.335], [2.76, 10.415, 17.542], [2.439, 2.522, 13.899], [4.989, 7.532, 16.648], [9.632, 0.447, 23.23], [3.266, 9.198, 22.95], [2.942, 0.446, 24.765], [3.267, 5.698, 22.948], [0.541, 2.194, 22.748], [8.198, 0.444, 24.757], [4.382, 0.447, 23.241], [7.175, 7.434, 20.742], [1.296, 10.315, 16.264], [0.659, 9.008, 20.678], [5.977, 9.119, 20.607], [4.383, 3.948, 23.238], [9.599, 7.518, 14.771], [6.245, 8.98, 17.02], [0.448, 4.789, 15.189], [0.543, 9.191, 22.748], [8.514, 2.195, 22.941], [1.795, 2.195, 24.334], [2.941, 7.446, 24.763], [0.4, 5.73, 20.639], [5.512, 0.241, 16.449], [5.236, 5.145, 16.534], [8.663, 4.994, 14.168], [2.079, 5.534, 12.258], [7.007, 5.978, 18.705], [1.03, 1.835, 16.221], [1.672, 4.281, 20.1], [3.034, 7.753, 18.363], [10.065, 2.207, 18.94], [7.803, 1.726, 17.357], [1.582, 6.973, 14.406], [8.528, 4.008, 18.254], [9.858, 9.746, 16.396], [4.364, 4.259, 12.894], [8.21, 2.555, 13.465], [7.3, 9.166, 18.835], [8.195, 7.662, 17.027], [6.723, 1.59, 15.455], [8.841, 0.412, 18.83], [3.257, 5.197, 14.94], [4.978, 7.928, 12.198]]}, "structure_after_r2SCAN": {"cell_angstrom": [10.5, 10.5, 30.0], "elements": "O O Si O O O O O O O Si O O O Si Si O O Si Si O O Si Si O O Si O Si Si O Si Si Si Si Si O Si Si O Si O Si O O O O O Si O O O O O O Si O O O O O O O Si O O Si O O O O O O Hf Hf Hf O O O Hf O O O O O Hf O O O Hf Hf Hf O O O Hf O O O O O Hf O O O O O O O Hf O O O O Hf O Hf O O Hf Hf O O O Hf O O O O O Hf O Hf Hf Hf Hf O Hf O O O Hf O Hf O Ac Ac O O O O Ac O O Ac Ac O Ac O O O Ce Ce O O", "tags": "101000101101001011110110100000111000111111111010111100001000001000010111221122212111221111121222212112122121221211111212211122222221111211122221111111111111111111111", "positions_angstrom": [[8.582, 8.937, 10.08], [10.096, 2.97, 6.159], [1.242, 9.776, 11.339], [10.276, 7.886, 8.282], [8.275, 9.634, 7.639], [0.673, 5.413, 7.401], [8.293, 4.902, 10.517], [6.567, 9.819, 5.494], [1.082, 6.301, 9.838], [6.304, 1.557, 11.903], [7.968, 6.648, 6.508], [7.488, 4.354, 15.9], [10.433, 0.871, 7.704], [6.603, 4.826, 8.5], [6.438, 7.229, 12.114], [10.237, 1.318, 6.149], [4.081, 0.716, 13.138], [7.408, 9.552, 15.234], [8.774, 8.716, 15.666], [1.484, 5.063, 10.798], [8.426, 7.992, 5.652], [3.797, 2.227, 11.178], [7.939, 1.714, 12.05], [3.906, 7.888, 8.058], [6.37, 6.076, 13.24], [9.047, 0.356, 5.525], [1.273, 0.52, 8.535], [5.052, 3.951, 6.679], [8.095, 9.594, 6.026], [8.754, 8.41, 8.591], [5.727, 4.22, 10.944], [4.081, 8.822, 11.066], [3.144, 2.691, 9.759], [2.573, 0.771, 5.995], [4.541, 2.48, 7.129], [5.128, 10.182, 6.159], [2.547, 8.825, 11.651], [4.802, 1.063, 11.733], [8.804, 9.182, 11.661], [7.79, 8.133, 12.368], [6.704, 5.129, 10.112], [1.95, 10.353, 14.339], [2.464, 1.024, 13.369], [2.671, 4.206, 10.04], [0.185, 4.077, 10.982], [2.347, 10.496, 7.43], [4.676, 10.298, 10.765], [4.578, 6.407, 7.909], [9.328, 3.713, 10.161], [1.575, 0.718, 12.0], [6.503, 6.69, 10.577], [8.675, 2.339, 10.73], [7.896, 7.128, 8.077], [5.435, 1.147, 6.841], [3.135, 2.264, 6.333], [9.962, 4.317, 7.121], [8.473, 0.179, 12.13], [4.354, 2.448, 8.736], [2.32, 7.533, 7.819], [6.473, 6.124, 6.151], [8.878, 5.3, 6.398], [1.109, 0.936, 5.314], [4.07, 8.21, 9.605], [0.96, 6.769, 8.295], [9.624, 3.639, 8.568], [4.681, 8.892, 7.044], [5.628, 5.337, 7.302], [1.858, 1.858, 9.253], [3.78, 10.468, 5.235], [10.43, 8.992, 11.941], [5.273, 3.184, 14.796], [1.04, 9.965, 9.737], [5.727, 5.875, 22.607], [6.982, 2.373, 24.189], [8.414, 7.593, 19.02], [3.331, 3.9, 19.182], [8.45, 5.877, 22.794], [5.727, 2.373, 22.606], [5.69, 0.624, 24.563], [1.832, 3.621, 15.526], [5.688, 7.63, 24.563], [10.126, 0.629, 20.857], [4.79, 2.392, 18.87], [9.771, 4.112, 20.98], [0.435, 4.125, 24.555], [9.566, 7.625, 23.082], [9.793, 6.099, 18.778], [4.625, 7.68, 20.868], [6.952, 4.048, 20.147], [3.555, 0.663, 19.071], [5.951, 2.396, 20.551], [6.984, 9.372, 24.189], [4.635, 0.582, 20.944], [3.202, 2.376, 22.803], [5.73, 9.37, 22.605], [9.564, 4.125, 23.081], [0.436, 0.624, 24.556], [7.191, 0.839, 20.33], [8.452, 9.374, 22.795], [4.489, 4.11, 20.96], [4.837, 9.519, 18.723], [4.314, 7.628, 23.093], [9.66, 7.614, 20.981], [8.131, 7.623, 24.612], [2.876, 4.125, 24.615], [1.596, 7.387, 20.168], [5.688, 4.127, 24.564], [2.331, 2.112, 19.765], [8.129, 4.125, 24.607], [1.726, 9.374, 24.188], [4.352, 5.671, 18.833], [0.434, 7.625, 24.556], [2.296, 9.865, 19.934], [9.933, 9.162, 18.903], [5.814, 5.918, 20.312], [1.623, 8.329, 16.273], [0.516, 2.546, 20.479], [0.478, 5.869, 22.599], [2.934, 3.962, 17.202], [1.728, 5.873, 24.187], [6.983, 5.875, 24.188], [2.648, 10.553, 17.446], [2.388, 2.588, 13.788], [4.932, 7.715, 16.526], [9.565, 0.626, 23.083], [3.199, 9.378, 22.803], [2.875, 0.626, 24.618], [3.2, 5.877, 22.801], [0.474, 2.373, 22.601], [8.131, 0.624, 24.61], [4.316, 0.626, 23.094], [7.101, 7.612, 20.606], [1.196, 10.419, 16.157], [0.597, 9.184, 20.541], [5.912, 9.306, 20.467], [4.316, 4.127, 23.092], [9.484, 7.654, 14.657], [6.169, 9.159, 16.889], [0.357, 4.877, 15.094], [0.476, 9.37, 22.601], [8.448, 2.374, 22.794], [1.728, 2.374, 24.187], [2.874, 7.625, 24.616], [0.329, 5.908, 20.49], [5.441, 0.424, 16.309], [5.153, 5.309, 16.388], [8.622, 5.051, 14.032], [2.038, 5.57, 12.198], [6.964, 6.136, 18.583], [0.962, 1.944, 16.075], [1.585, 4.448, 19.952], [2.99, 7.932, 18.262], [10.005, 2.343, 18.808], [7.708, 1.822, 17.343], [1.466, 7.109, 14.317], [8.474, 4.162, 18.145], [9.732, 9.924, 16.244], [4.245, 4.356, 12.81], [8.158, 2.573, 13.39], [7.243, 9.342, 18.724], [8.091, 7.867, 16.909], [6.677, 1.792, 15.386], [8.76, 0.553, 18.739], [3.16, 5.311, 14.844], [5.016, 8.068, 12.146]]}, "run_times": ["melt and quench of 2 cells with the learned potential PET-MAD, 64 runs (165 atoms): 2,107 to 7,137 s each on 4 vCPUs (AMD EPYC, Intel Xeon).", "r²SCAN relaxation, 128 runs (165 atoms): 450 to 18,720 s each on 16 vCPUs (AMD EPYC, Intel Xeon).", "HSE06 single point, 4 runs (165 atoms): 809 to 3,202 s each on 16 vCPUs (AMD EPYC, Intel Xeon)."]}